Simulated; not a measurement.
{"formula": "C8H3Cl3N2O2", "space_group": "P-1", "property": "effective masses", "method": {"name": "r²SCAN+rVV10 without spin–orbit coupling or phonons, as the bare bands' conductivity masses, averaged over each edge's carriers at 300 K", "program": "The DFT code and BoltzTraP2 26.3.1", "known_error": "We have no test on crystals of molecules or on bands as narrow as its electrons', whose masses depend strongly on the functional, and whose real carriers often hop as small polarons."}, "notes": ["A carrier's mass is the harmonic mean over directions.", "The distance to the next band is the least at one k-point, among the states within 0.1 eV of the edge.", "Coordinates of k are in the reciprocal axes of the conventional cell.", "The remaining notes are on the crystal's structure and ground state.", "In a crystal of molecules, the gap in r²SCAN+rVV10 was typically 35 to 45% narrower than by G₀W₀ in our tests."], "values": {"electron_mass_mₑ": 4.2, "electron_masses_by_direction_mₑ": {"at 21° from [11−1]": 2.6, "at 13° from [1−10]": 4.9, "at 6° from [111]": 7.9}, "electron_density_of_states_mass_mₑ": 5.6, "effective_density_of_conduction_states_at_300_K_per_cm3": 3.4e+20, "conduction_bottom_at": "near k = (0.1, 0.29, 0.31)", "distance_to_the_next_conduction_band_eV": 0.02, "hole_mass_mₑ": 2.8, "hole_masses_by_direction_mₑ": {"at 5° from a": 1.2, "at 12° from the normal to the ac plane": 5.5, "at 10° from the normal to the ab plane": 14}, "hole_density_of_states_mass_mₑ": 3.7, "effective_density_of_valence_states_at_300_K_per_cm3": 1.8e+20, "valence_top_at": "zone-boundary point k = (0, 0, 0.5)", "distance_to_the_next_valence_band_eV": 0.01}, "structure": {"cell": {"a": 6.202, "b": 8.972, "c": 9.235, "alpha": 109.46, "beta": 95.89, "gamma": 103.59}, "sites": [["C", "2i", 0.0096, 0.2017, 0.2432], ["C", "2i", 0.0695, 0.4952, 0.7209], ["C", "2i", 0.0971, 0.4606, 0.2002], ["C", "2i", 0.1387, 0.3083, 0.1821], ["C", "2i", 0.1633, 0.7587, 0.6799], ["C", "2i", 0.1961, 0.6016, 0.6578], ["C", "2i", 0.3074, 0.2625, 0.1002], ["C", "2i", 0.315, 0.8636, 0.6142], ["H", "2i", 0.3346, 0.0852, 0.7834], ["H", "2i", 0.4005, 0.6307, 0.5272], ["H", "2i", 0.4658, 0.094, 0.6261], ["O", "2i", 0.3469, 0.5498, 0.579], ["O", "2i", 0.3978, 0.7941, 0.5005], ["N", "2i", 0.3654, 0.0266, 0.6768], ["N", "2i", 0.4421, 0.2225, 0.0302], ["Cl", "2i", 0.0871, 0.0253, 0.2258], ["Cl", "2i", 0.1277, 0.3122, 0.6952], ["Cl", "2i", 0.2571, 0.5877, 0.1248]], "relaxed_in": "r²SCAN+rVV10", "starting_structure": "a measured one from the Crystallography Open Database"}, "ground_state": {"method": "r²SCAN+rVV10", "program": "dft", "energy_above_hull_meV_per_atom": 217, "magnetic_order": "none"}, "run_times": {"this_property": ["r²SCAN+rVV10 single point with band energies, 6 runs (36 atoms, 36 k-points): from 9 s (bands at 1 k-point) to 34 s (bands at 320 k-points) on 16 vCPUs, summing to 2.2 min.", "BoltzTraP2, band interpolation and Boltzmann transport (36 atoms, 7 bands, 410 irreducible k-points): 5 s on 4 vCPUs (Intel Xeon).", "Together these used 36 vCPU-minutes."]}}